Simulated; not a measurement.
{"step": "Rh(cod)* → Rh(cyclo[CH2CH2CHCHCH2CHCHCH])* + H*", "abbreviations": {"cod": "1,5-cyclooctadiene, C8H12"}, "face": "Rh(111)", "about": "Part of a network of reactions for the thermal atomic layer deposition of Rh on itself. The slab was cut from the crystal at rev-vdW-DF2's lattice (a = 3.811 Å), and is 6.6 Å thick, with its lowest 50% of atoms held. In rev-vdW-DF2's tests of this slab with Cl, CO and an adatom, a finer k-mesh than the energies' moved an energy of adsorption by up to 0.01 eV (0.6%), a wider cell (where the site was the same) by 0.04 eV (2.1%), and more held layers by 0.06 eV (3.0%), where the percentages are of those energies' mean size. The clean slab has no moment in rev-vdW-DF2, but r²SCAN+rVV10 has a magnetic state that is 3 meV an atom lower, which isn't used.", "method": "Plane-wave PAW DFT in our DFT code. rev-vdW-DF2 made the structures and vibrations, from starts that learned potentials proposed, and r²SCAN+rVV10, optB88-vdW and RPBE are single points on those structures. optB88-vdW is close kin to rev-vdW-DF2, so their agreement shows little, and RPBE has no dispersion, so it binds large fragments too weakly. A star marks what is adsorbed. Each fragment is alone in its cell on a clean face, where a film that grows is crowded and rough. Energies are electronic, with no zero-point energy unless they say so. The slab is Rh64, with its lowest 32 atoms held, in a cell of 1.01 nm² by 25 Å, with a dipole correction. Its k-mesh is 2×2 shifted for structures and 3×3 shifted for energies, which are extrapolated from a Gaussian smearing of 0.2 eV. Each energy had a search for lower electronic states. rev-vdW-DF2's also tested for a magnet, and the other methods have spin only where it found one. Wavenumbers are with the slab held still, so by the reduced mass the stretch of a bond to one of its atoms is too low, by up to about half where that atom is much the lighter. Reactants and products are each at their lowest found, and apart, from runs that aren't among those timed here. Atoms count as bonded within 1.22 times the sum of their covalent radii plus 0.1 Å, and hollows of different stacking aren't told apart.", "search": "The learned potential PET-MAD began 18 scans and 40 guesses with the bonds half made, and refined the lowest, which it also tried at 24 other places. Another learned potential climbed from 32 copies of the lowest tops. DFT tried 3 of the lowest paths, and a lower one may exist. Moves between sites and conformers are taken to be faster than the step. One calculator jumped between all these structures, which is the likely cause of any warning on its trajectory's energy.", "known_errors": ["Against 15 barriers of small molecules on Ru, Rh, Ir and NiAl, derived from measurements (three are those of functionals that match molecular beams, one of them RPBE), the mean absolute error was 0.41 eV (46% of the mean size) in rev-vdW-DF2, 0.50 (55%) in r²SCAN+rVV10, 0.35 (39%) in optB88-vdW and 0.16 (18%) in RPBE. On average rev-vdW-DF2 put the 7 from the gas 0.56 eV (77%) too low, the 5 splittings on the surface 0.29 eV (31%) too low and the 3 recombinations 0.28 eV (22%) too high. In rev-vdW-DF2, 29 differences between them of over 0.2 eV (0.87 on average) were 58% off, and 86% had the right sign. So rev-vdW-DF2 missed our pass mark (0.2 eV and 25%, with differences under 50% off and 85% right in sign). RPBE met it. Trends between faces are barely tested. No measured case had a halogen, a precursor or a large ligand, or was on Mo or a silicide.", "In all 26 whole reactions that were checked against tabulated enthalpies (of metal halides, carbonyls and RuO₄), all four methods put the way from the gaseous precursor to the film too far uphill, by a mean 1.6 to 1.9 eV a molecule (47% to 57% of the mean size). Their spread doesn't show this error, and how it's shared among the steps is unknown.", "A random 162 steps were searched again on PET-MAD alone, about three times as hard and from another seed. In rev-vdW-DF2 its top was over 0.1 eV lower (about 14% of a typical barrier) in 24, and that much higher in 11. Only 10 of the lower ones were converged saddles that lead to the products, and those were at most 0.5 eV lower.", "As a test of the program alone, VASP made r²SCAN+rVV10 single points on the same structures for 1099 steps of smaller fragments without spin. Its barriers differed from our DFT code's by a mean 0.004 eV (0.6% of their mean size), and by at most 0.03."], "outcome": "The top is a saddle that was converged on DFT's forces, with a negative curvature along its mode. DFT relaxations from its two sides gave the structures before and after it. Those could stop at 0.05 eV/Å, so either may be a shelf and no true minimum.", "top_above_the_reactants_eV": {"rev-vdW-DF2": 0.98, "r²SCAN+rVV10": 0.9, "optB88-vdW": 1.06, "RPBE": 1.36, "range": "0.46 eV, 43% of their mean size (0.16 eV without RPBE)"}, "reaction_energy_eV": {"rev-vdW-DF2": 0.12, "r²SCAN+rVV10": 0.09, "optB88-vdW": 0.18, "RPBE": 0.2, "range": "0.11 eV, 75% of their mean size (0.09 eV without RPBE)", "signs": "agree"}, "rates": {"about": "By transition-state theory, at kT/h over the highest in free energy of the top and the two sides, with no tunnelling, diffusion or count of equivalent paths. Where two fragments meet, a constant is per site, and is to be multiplied by both coverages. The adsorbate's atoms vibrate harmonically on a rigid slab, with imaginary modes and those under 50 cm⁻¹ raised to that, which understates the entropy of what is loosely bound.", "°C": [200, 300, 400], "forward": {"rev-vdW-DF2_zero_point_change_to_the_top_eV": -0.12, "rev-vdW-DF2_prefactor_over_the_top_at_300_°C_per_s": "2.3e+12", "log10_rate_constant_per_s": {"rev-vdW-DF2": [3.3, 4.9, 6.0], "r²SCAN+rVV10": [4.1, 5.5, 6.6], "optB88-vdW": [2.4, 4.2, 5.4], "RPBE": [-0.8, 1.5, 3.2], "range": [4.9, 4.0, 3.4], "range_without_RPBE": [1.7, 1.3, 1.2]}}, "backward": {"rev-vdW-DF2_zero_point_change_to_the_top_eV": 0.0, "rev-vdW-DF2_prefactor_over_the_top_at_300_°C_per_s": "2.7e+12", "log10_rate_constant_per_s": {"rev-vdW-DF2": [3.3, 4.9, 6.0], "r²SCAN+rVV10": [3.9, 5.4, 6.4], "optB88-vdW": [3.2, 4.8, 5.9], "RPBE": [0.1, 2.3, 3.8], "range": [3.8, 3.1, 2.6], "range_without_RPBE": [0.7, 0.6, 0.5]}}}, "in_rev-vdW-DF2": {"apart": {"Rh(cod)*": "Rh to 3 Rh", "Rh(cyclo[CH2CH2CHCHCH2CHCHCH])*": "Rh to 3 Rh", "H*": "H to 3 Rh"}, "along_the_path": {"before": {"eV_against_the_top_on_the_structures_mesh": -0.51, "parting_C16–H17_Å": 1.1, "bonded": "Rh to 3 Rh; C to 1 Rh"}, "top": {"eV_against_the_top_on_the_structures_mesh": 0.0, "parting_C16–H17_Å": 1.18, "bonded": "Rh to 3 Rh; C to 1 Rh (×2)"}, "after": {"eV_against_the_top_on_the_structures_mesh": -0.63, "parting_C16–H17_Å": 2.26, "bonded": "Rh to 3 Rh; C to 1 Rh (×2); H to 3 Rh"}}, "at_the_top": {"bonds_to_the_slab_Å": {"Rh1–Rh(s)": [2.55, 2.59, 2.71], "C14–Rh(s)": [2.13], "C16–Rh(s)": [2.52]}, "own_bonds_Å": {"Rh1–C2": 2.14, "Rh1–C4": 2.16, "C2–C4": 1.41, "C4–C6": 1.52, "C6–C9": 1.53, "Rh1–C12": 2.06, "C9–C12": 1.54, "C12–C14": 1.49, "C14–C16": 1.5, "C16–H17": 1.18, "C2–C19": 1.51, "C16–C19": 1.55}, "bader_charge_e": 0.14, "bader_charges_e": {"Rh1": 0.24, "C2": -0.07, "C4": -0.1, "C6": 0.05, "C9": 0.05, "C12": -0.08, "C14": -0.09, "C16": -0.03, "C19": 0.04}, "work_function_eV": {"clean": 5.43, "with_it": 4.08}, "d_band_centre_of_the_bonded_atoms_when_clean_eV": -1.77, "largest_move_of_a_slab_atom_Å": 0.32, "wavenumbers_cm-1": "266i 50 55 67 92 100 133 181 208 237 297 347 361 423 477 492 554 597 674 708 734 761 788 821 843 900 915 927 943 978 1012 1019 1077 1113 1127 1155 1184 1197 1211 1243 1258 1280 1287 1315 1324 1342 1362 1407 1420 1443 1444 2023 2704 2865 2885 2890 2911 2920 2924 2954 2984 2996 3026", "structure_Å": "Rh1 0.00 0.00 2.10; C2 -0.06 -1.78 3.27; H3 0.84 -2.32 2.97; C4 0.10 -0.68 4.14; H5 1.11 -0.41 4.46; C6 -1.06 -0.16 4.97; H7 -0.69 0.29 5.90; H8 -1.72 -0.99 5.26; C9 -1.84 0.87 4.15; H10 -1.33 1.85 4.20; H11 -2.86 1.04 4.55; C12 -1.92 0.47 2.67; H13 -2.25 1.38 2.11; C14 -2.85 -0.64 2.31; H15 -3.90 -0.32 2.45; C16 -2.66 -2.07 2.73; H17 -2.93 -2.74 1.80; H18 -3.50 -2.38 3.38; C19 -1.31 -2.63 3.25; H20 -1.09 -3.54 2.66; H21 -1.49 -2.98 4.28; Rh(s) -0.12 -1.45 0.01; Rh(s) -1.46 0.94 0.01; Rh(s) 1.23 0.93 0.02; Rh(s) -2.84 -1.37 0.31"}}, "run_times": ["a search for a fragment's poses with the learned potential PET-MAD (85 atoms): 816 s on 16 vCPUs (AMD EPYC).", "a search for a step's saddles with the learned potential PET-MAD (85 atoms): 1,011 s on 16 vCPUs (AMD EPYC).", "rev-vdW-DF2 search for a saddle and its ends in our DFT code, with the learned potential PET-MAD choosing the steps, 2 runs (85 atoms): 520 to 1,011 s each on 16 vCPUs (AMD EPYC).", "rev-vdW-DF2 relaxation of a slab in our DFT code (64 atoms): 27 s on 16 vCPUs (AMD EPYC).", "rev-vdW-DF2 single point on a slab in our DFT code, with a search for lower electronic states, 3 runs (64 to 85 atoms): 18 to 467 s each on 16 vCPUs (AMD EPYC).", "r²SCAN+rVV10 single point on a slab in our DFT code, with a search for lower electronic states, 2 runs (64 to 85 atoms): 101 to 206 s each on 16 vCPUs (AMD EPYC).", "optB88-vdW single point on a slab in our DFT code, with a search for lower electronic states, 2 runs (64 to 85 atoms): 40 to 64 s each on 16 vCPUs (AMD EPYC).", "RPBE single point on a slab in our DFT code, with a search for lower electronic states, 2 runs (64 to 85 atoms): 29 to 53 s each on 16 vCPUs (AMD EPYC).", "searches for saddles and their ends with a learned potential, and not DFT (85 atoms): 15 s on one shared H100.", "rev-vdW-DF2 force constants of an adsorbate by finite differences in our DFT code, 4 runs (85 atoms): 477 to 868 s each on 16 vCPUs (AMD EPYC)."]}